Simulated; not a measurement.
{"formula": "BiVO4", "space_group": "I4_1/a", "property": "point defect", "of": {"defect": "Bi on V's site"}, "method": {"name": "HSE06 supercell at one k-point, with the atoms held where r²SCAN left them after a search in PBEsol, and corrected for its size", "program": "VASP 6.6.1, with our DFT code for the band gap and the permittivities, and pydefect 0.10.1 for the correction", "known_error": "This sort of defect wasn't checked systematically, but donors' levels deeper than 0.1 eV were 0.3 eV from measured ones on average, and anion vacancies' 0.5 eV."}, "notes": ["Charges from +2 to −2 were calculated, in a supercell of 60 atoms whose images lie 10.0 Å apart. There, at one mean-value k-point, away from Γ, VASP relaxed 15 defect structures with PBEsol, and then, with r²SCAN, the best at each charge that the defect held. A relaxation stops, often at its first step in the second functional, once it is predicted to gain under 4 meV more in the first or 8 meV in the second, and that gain is counted. One that runs out of steps may have up to 50 meV left. The size correction (after Kumagai and Oba) uses a static permittivity of 67 to 90 by axis.", "An electron that might trap itself beside it wasn't sought. This Bi has no valence electron left to give once the defect's charge is 0, so at +2 the further holes are on the host's atoms, some of which may have formed a new bond. Only the nearest neighbours are listed, so longer bonds may be left out.", "In such a compound of Bi and V, HSE06's gap may be too wide as well as too narrow, and the levels' depths err with it.", "The remaining notes are on the crystal's structure and ground state.", "With spin–orbit coupling a gap in r²SCAN is usually too narrow, so it needn't be nearer the real one than the gap without."], "structure": {"origin_choice": 2, "cell": {"a": 5.121, "c": 11.621}, "sites": [["Bi", "4a", 0, 0.25, 0.125], ["V", "4b", 0, 0.25, 0.625], ["O", "16f", 0.1391, 0.0011, 0.7037]], "relaxed_in": "r²SCAN", "starting_structure": "a calculated one from the Materials Project"}, "values": {"host_band_gap_eV": 3.29, "stable_charges": null, "transition_levels": [{"charges": "+2/0", "above_valence_band_eV": null, "below_conduction_band_eV": null}, {"charges": "0/-2", "above_valence_band_eV": null, "below_conduction_band_eV": null}]}, "ground_state": {"method": "r²SCAN", "program": "our DFT code", "energy_above_hull_meV_per_atom": 0, "magnetic_order": "none"}, "notes_on_the_results": {"notes": ["VASP then ran HSE06 on four of the defect's structures and on the perfect cell, with the atoms held. Those are the states that were stable in r²SCAN or might become so, and the hybrid hasn't tested any other charge. The valence-band top is the perfect cell's highest level, moved by r²SCAN's step from its k-point to the true top, and the gap of 3.3 eV is HSE06's by our DFT code. These values leave out spin–orbit coupling, which narrows the ground state's gap by 0.14 eV.", "As the Fermi level rises through the gap, the defect's charge seems to go from +2 to 0, then −2. (+2/0) isn't settled: at a charge of +1, its electron might trap itself in so polar a crystal, and no distortion that would trap it was calculated. Whatever that state's energy, the charges +2 and 0 cross 0.09 eV above the valence-band top and 3.20 eV below the conduction-band bottom. The charge of 0 may not be stable at all, since the state at a charge of +1 may lie lower. (0/−2) isn't settled, and came out 1.64 eV above the valence-band top and 1.65 eV below the conduction-band bottom. It takes more than one electron at once, but there the charge −1 lies 0.09 eV higher, so near that a negative U isn't shown.", "Counting from the valence-band top, the study from r²SCAN's energies, in the same gap, has (0/−2) at 1.62 eV.", "At a charge of 0, it has 4 O at 2.02 Å, where V had 4 O at 1.72 Å. At a charge of −2, it has 4 O at 2.16 to 2.24 Å, where V had 4 O at 1.72 Å. At a charge of +2, it has 6 O at 1.97 to 2.26 Å, where V had 4 O at 1.72 Å, and lies 0.6 Å off the site, and one O atom has moved 1.1 Å off its site.", "The remaining notes are on the crystal's structure and ground state.", "The crystal's relaxation began in space group C2/c with 12 atoms in the primitive cell, and ended within 0.03 Å of the higher symmetry of space group I4_1/a.", "Without spin–orbit coupling, a wide gap in r²SCAN of an oxide of Bi is typically within about 10% of the measured edge of absorption."]}, "run_times": {"this_property": ["Our DFT code, r²SCAN single point, 2 runs (12 atoms): 6 s (75 k-points) and 16 s (256 k-points) on 4 vCPUs (AMD EPYC).", "Our DFT code, r²SCAN single point with band energies (12 atoms, 75 k-points, bands at 125 k-points): 9 s on 16 vCPUs (AMD EPYC).", "Our DFT code, r²SCAN single point with band energies (12 atoms, 128 k-points, bands at 4 k-points): 12 s on 4 vCPUs (AMD EPYC).", "Our DFT code, HSE06 single point with band energies (12 atoms, 75 k-points, bands at 7 k-points): 92 s on 16 vCPUs (AMD EPYC).", "Our DFT code, r²SCAN DFPT Γ-point phonons, permittivity and Born charges with their ground state (12 atoms, 96 k-points, further k-points of its own for the field's response): 28 s on 16 vCPUs (AMD EPYC).", "Our DFT code, r²SCAN DFPT Γ-point phonons with their ground state (12 atoms, 384 k-points): 54 s on 16 vCPUs (AMD EPYC).", "pydefect, finite-size charge corrections, 22 runs: 2 to 3 s each on 4 vCPUs (AMD EPYC), summing to 52 s.", "Its runs, timed or not, include those on the perfect crystal, and the semilocal search for the defect's structures."]}}